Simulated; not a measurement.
{"formula": "CoFe2O4", "space_group": "Imma", "property": "relaxed structure and ground state", "method": {"name": "HSEsol", "program": "dft", "in_general": "The crystal is relaxed with density functional theory in a plane-wave PAW code, using HSEsol, a hybrid of PBEsol with a quarter of exact exchange at short range, with spin. DFT starts from a learned potential's guess (PET-MAD or PET-OMat) where that lies near the starting structure, and from the starting structure too where the guess goes far. A few collinear magnetic orders are tried wherever a moment survives, and the relaxation keeps the starting symmetry unless such an order lowers it. All this is at 0 K, for perfectly ordered crystals, without zero-point energy, spin–orbit coupling, a Hubbard U or long-range dispersion forces. Here r²SCAN relaxes each crystal first and searches its magnetic orders. HSEsol then relaxes it again on a coarser k-mesh, and its energy is corrected to the usual mesh by the change that r²SCAN shows between the two. In HSE06, where we tested it, that leaves an error of about 2 meV per atom in an insulator, and up to 20 in a metal. Where both functionals give a crystal no moments and a gap of over 0.15 eV, and r²SCAN shows that the coarser mesh displaces its structure, that is corrected in the same way.", "caveats": ["The hcp Co that was compared keeps the crystal's symmetry. In our tests in HSE06, a state of its d orbitals with lower symmetry lay up to 0.11 eV per atom below that, though still above fcc Co.", "HSEsol keeps HSE06's screening length, which HSE06's authors chose partly by its agreement with 13 solids' measured band gaps, and this crystal may have been among them.", "The real crystal is a cubic spinel that is mostly inverse, with Co and Fe mixed on the octahedral sites. This is an ordered model of the wholly inverse one, in Imma, whose a and b axes lie at 45° to the cube's."]}, "notes": ["The hcp Co that was compared keeps the crystal's symmetry. In our tests in HSE06, a state of its d orbitals with lower symmetry lay up to 0.11 eV per atom below that, though still above fcc Co."], "structure": {"cell": {"a": 5.879, "b": 5.838, "c": 8.32}, "sites": [["Co", "4a", 0, 0, 0], ["Fe", "4c", 0.25, 0.25, 0.25], ["Fe", "4e", 0, 0.25, 0.6199], ["O", "8h", 0, 0.0148, 0.2508], ["O", "8i", 0.2432, 0.25, 0.0106]], "relaxed_in": "HSEsol", "starting_structure": "a guess, made by putting its elements into the structure of NiFe2O4 from the Materials Project", "before_relaxation": {"space_group": "Imma", "cell": {"a": 5.936, "b": 5.939, "c": 8.341}, "sites": [["Co", "4a", 0, 0, 0], ["Fe", "4c", 0.25, 0.25, 0.25], ["Fe", "4e", 0, 0.25, 0.6225], ["O", "8h", 0, 0.0135, 0.2477], ["O", "8i", 0.2404, 0.25, 0.0084]]}}, "values": {"volume_Å3_per_atom": 10.2, "density_g_per_cm3": 5.46, "formation_energy_eV_per_atom": -1.736, "band_gap_eV": 1.82, "least_direct_gap_eV": 1.96, "magnetic_order": "ferrimagnetic", "net_spin_moment_μB_per_formula_unit": 3.0, "largest_atomic_spin_moment_μB": 3.97}, "notes_on_the_results": {"notes": ["Relaxed CoFe₂O₄: space group Imma, 14 atoms in the primitive cell, 10.20 Å³ per atom, 5.46 g/cm³", "Neighbours: Co has 6 O (4 at 2.05 and 2 at 2.09 Å) [CoO₆ octahedron, angles 86 to 94°]. Fe1 has 6 O (2 at 1.99 and 4 at 2.01 Å) [FeO₆ octahedron, angles 86 to 94°]. Fe2 has 4 O (2 at 1.86 and 2 at 1.88 Å) [FeO₄ tetrahedron]. O1 has 3 Fe (1 at 1.88 and 2 at 2.01 Å) and 1 Co at 2.09 Å. O2 has 2 Fe at 1.86 and 1.99 Å and 2 Co at 2.05 Å. The shortest Co–Co distance is 2.92 Å, Co–Fe 2.94 Å and Fe–Fe 2.94 Å.", "Formation energy: −1.736 eV per atom, from ferromagnetic fcc Co (space group Fm-3m; HSEsol puts this form 172 meV per atom lower than hcp Co), ferromagnetic bcc Fe (space group Im-3m) and O₂ molecules.", "Magnetism: ferrimagnetic, with a net moment of 3.00 μB per formula unit (μ₀M = 0.490 T). Spins are parallel out to 2.94 Å, and opposed in all of the Fe1–Fe2 pairs at 3.41 Å and in all of the Co–Fe2 pairs at 3.43 Å. The moments within atomic spheres, whose radii are about 0.4 of each atom's shortest bond and so grow with it, are Co 2.56, Fe1 3.97, Fe2 −3.73, O1 0.09 μB. r²SCAN searched the magnetic orders from 20 collinear starts, and its best with opposed spins was then relaxed in HSEsol, as were parallel spins. In HSEsol it lies 217 meV per Co or Fe atom below them. In r²SCAN itself, the best order with opposed spins lies 284 meV per Co or Fe atom below parallel spins.", "r²SCAN had relaxed the crystal to 10.35 Å³ per atom.", "Band gap (HSEsol): 1.82 eV, indirect, from the zone-boundary point k = (0, 0, 1) to Γ. Both edges belong to the minority spin. The least direct gap within one spin is 1.96 eV, at the zone-boundary point k = (0, 0, 1). On this structure r²SCAN's gap is 0.05 eV, and its least direct gap within one spin is 0.27 eV. Here k is in the reciprocal axes of the conventional cell."]}, "run_times": {"this_calculation": ["The learned potential PET-OMat, first guess at the structure, which DFT may not use (14 atoms): 10 s on 4 vCPUs (Intel Xeon).", "r²SCAN single point, 18 runs (14 atoms): from 10 s (4×4×4 k-mesh, spin-polarised) to 48 s (5×5×5 k-mesh, spin-polarised, light settings) on 4 vCPUs, summing to 6.5 min.", "r²SCAN single point, 10 runs (spin-polarised): from 9 s (28 atoms, 64 k-points, light settings) to 26 s (14 atoms, 576 k-points) on 16 vCPUs, summing to 3.1 min.", "r²SCAN relaxation, 2 runs (14 atoms, 300 k-points, spin-polarised): 27 s (6 steps) and 42 s (5 steps) on 16 vCPUs (AMD EPYC).", "r²SCAN+U single point, 24 runs: from 7 s (14 atoms, 48 k-points, spin-polarised, light settings) to 30 s (28 atoms, 24 k-points, spin-polarised, light settings) on 4 vCPUs, summing to 5.6 min.", "r²SCAN+U single point, 2 runs (14 atoms, 300 k-points, spin-polarised): 8 to 10 s each on 16 vCPUs (AMD EPYC).", "r²SCAN+U search for the lowest filling of the orbitals, 2 runs (14 atoms, 16 k-points, spin-polarised, light settings): 7 to 71 s each on 4 vCPUs (AMD EPYC).", "HSEsol single point, 5 runs (14 atoms, spin-polarised): from 1.9 min (48 k-points) to 7.0 min (75 k-points) on 16 vCPUs, summing to 19 min.", "PBEsol+U single point, 4 runs (14 atoms, 16 k-points, spin-polarised): 5 to 8 s each on 4 vCPUs, summing to 25 s.", "PBEsol+U search for the lowest filling of the orbitals, 2 runs (14 atoms, 16 k-points, spin-polarised, light settings): 28 to 39 s each on 4 vCPUs (AMD EPYC).", "HSEsol relaxation, 2 runs (14 atoms, 75 k-points, spin-polarised): 11 min (5 steps) and 12 min (6 steps) on 16 vCPUs (AMD EPYC).", "r²SCAN single point with band energies, 2 runs (14 atoms, 576 k-points, spin-polarised): 15 s (bands at 23 k-points) and 72 s (bands at 244 k-points) on 16 vCPUs.", "Together these used 14 vCPU-hours."]}}